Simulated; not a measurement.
{"formula": "BaCuCo2F8", "space_group": "P-1", "property": "altermagnetism and spin splitting", "method": {"name": "r²SCAN+U (U = 2.3 eV on Co)", "program": "dft", "known_error": "Its classing of a given order agreed with a second analysis for all 137 antiferromagnets in our tests, so it is as sure as the calculated order and structure."}, "notes": ["The remaining notes are on the crystal's structure and ground state.", "r²SCAN+U can choose the wrong magnetic order, or give one to a crystal that really has none."], "caution": "The crystal's structure or ground state is in some doubt; see the notes after the results.", "structure": {"cell": {"a": 4.56, "b": 5.133, "c": 7.534, "alpha": 94.64, "beta": 91.17, "gamma": 96.55}, "sites": [["Ba", "1a", 0, 0, 0], ["Cu", "1b", 0, 0, 0.5], ["Co", "2i", 0.4742, 0.5317, 0.6934], ["F", "2i", 0.1356, 0.2273, 0.3235], ["F", "2i", 0.1517, 0.2426, 0.7102], ["F", "2i", 0.3568, 0.717, 0.4836], ["F", "2i", 0.4392, 0.7282, 0.9227]], "relaxed_in": "r²SCAN+U (U = 2.3 eV on Co)", "starting_structure": "a calculated one from the Alexandria database"}, "values": {"is_altermagnet": false, "largest_spin_moment_within_a_sphere_μB": 2.57}, "ground_state": {"method": "r²SCAN+U", "program": "dft", "energy_above_hull_meV_per_atom": 109, "magnetic_order": "antiferromagnetic"}, "notes_on_the_results": {"notes": ["In the calculated order, spins are parallel out to 2.92 Å, and opposed in all of the Co–Cu pairs at 3.48 Å and in all at 3.61 Å. The real crystal's pattern can be another.", "It isn't an altermagnet, since a translation takes one spin's atoms to the other's, which makes the two spins' bands the same at every k-point. None of the orders that were searched is one.", "The remaining notes are on the crystal's structure and ground state.", "The crystal has moments on Cu, which has no U, and in our tests on such compounds the gap in r²SCAN+U was typically a third of HSE06's."]}}